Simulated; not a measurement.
{"series": "H2* → 2 H* on Ir(211)", "what_changes": "the layer that covers the face", "about": "These values are gathered from the members' own records, and the series may have further members that aren't given here. A pair of members is compared in the methods that have both. The methods disagree on it if two put it in opposite orders, each by more than any stated margin, and it's otherwise too close to tell if one is within that margin. Signs are counted likewise. A percentage is null where the mean size is within the margin. Agreement between methods doesn't show that they're right.", "quantities": [{"quantity": "the top above the free molecule, in eV", "methods_and_checks": ["Plane-wave PAW DFT. rev-vdW-DF2 made the structures and vibrations, from starts that learned potentials proposed, and r²SCAN+rVV10, optB88-vdW and RPBE are single points on those structures. optB88-vdW is close kin to rev-vdW-DF2, so their agreement shows little. RPBE has no dispersion, so it binds large fragments too weakly, to the slab and to each other. A star marks what is adsorbed. Energies are electronic, with no zero-point energy unless they say so. PET-MAD ran with D3 dispersion. A covered cell keeps its whole layer, and no barrier to getting through that is counted. Against 15 barriers of small molecules on Ru, Rh, Ir and NiAl, derived from measurements (three are those of functionals that match molecular beams, one of them RPBE), the mean absolute error was 0.41 eV (46% of the mean size) in rev-vdW-DF2, 0.50 (55%) in r²SCAN+rVV10, 0.35 (39%) in optB88-vdW and 0.16 (18%) in RPBE. On average rev-vdW-DF2 put the 7 from the gas 0.56 eV (77%) too low, the 5 splittings on the surface 0.29 eV (31%) too low and the 3 recombinations 0.28 eV (22%) too high. In rev-vdW-DF2, 29 differences between them of over 0.2 eV (0.87 on average) were 58% off, and 86% had the right sign. So rev-vdW-DF2 missed our pass mark (0.2 eV and 25%, with differences under 50% off and 85% right in sign). RPBE met it. Trends between faces are barely tested. No measured case had a halogen, a precursor or a large ligand, or was on Mo or a silicide. That check is of clean faces. Among spectators only two values were checked, water's binding among O on Ru and CO's barrier to burning among O on Rh (with 0.44 of a layer, against the measured 0.5), and the mean absolute error was 0.18 eV (20% of the mean size) in rev-vdW-DF2, 0.33 (37%) in r²SCAN+rVV10, 0.18 (21%) in optB88-vdW and 0.27 (30%) in RPBE. These are too few for a pass."], "members": [{"member": "none", "note": "The saddle's mode hardly changes the reacting H–H distance, so it's mainly another motion, such as a turn, a slide or an approach to the slab.", "rev-vdW-DF2": 0.04, "r²SCAN+rVV10": -0.03, "optB88-vdW": 0.04, "RPBE": 0.24}, {"member": "CH2CHCH2*, 2 in the cell, or 1.8 a nm²", "note": "The saddle's mode hardly changes the reacting H–H distance, so it's mainly another motion, such as a turn, a slide or an approach to the slab. Its own record lists doubts.", "r²SCAN+rVV10": 0.05, "RPBE": 0.36}, {"member": "(Cp)*, 4 in the cell, or 2.2 a nm² (Cp is cyclopentadienyl, C5H5)", "note": "The saddle's mode hardly changes the reacting H–H distance, so it's mainly another motion, such as a turn, a slide or an approach to the slab. Its own record lists doubts.", "rev-vdW-DF2": -0.02, "r²SCAN+rVV10": -0.07, "optB88-vdW": -0.05, "RPBE": 0.21}, {"member": "(EtCp)*, 4 in the cell, or 2.2 a nm² (EtCp is ethylcyclopentadienyl, C7H9)", "note": "The saddle's mode hardly changes the reacting H–H distance, so it's mainly another motion, such as a turn, a slide or an approach to the slab. Its own record lists doubts.", "rev-vdW-DF2": 0.0, "r²SCAN+rVV10": -0.07, "optB88-vdW": 0.0, "RPBE": 0.26}, {"member": "(MeCp)*, 4 in the cell, or 2.2 a nm² (MeCp is methylcyclopentadienyl, C6H7)", "note": "The saddle's mode hardly changes the reacting H–H distance, so it's mainly another motion, such as a turn, a slide or an approach to the slab. Its own record lists doubts.", "rev-vdW-DF2": 0.39, "r²SCAN+rVV10": 0.31, "optB88-vdW": 0.26, "RPBE": 0.87}, {"member": "acac*, 4 in the cell, or 2.2 a nm² (acac is acetylacetonate, C5H7O2)", "note": "The saddle's mode hardly changes the reacting H–H distance, so it's mainly another motion, such as a turn, a slide or an approach to the slab. Its own record lists doubts.", "rev-vdW-DF2": 0.09, "r²SCAN+rVV10": 0.02, "optB88-vdW": 0.1, "RPBE": 0.37}, {"member": "hfac*, 4 in the cell, or 2.2 a nm² (hfac is hexafluoroacetylacetonate, C5HO2F6)", "note": "The saddle's mode hardly changes the reacting H–H distance, so it's mainly another motion, such as a turn, a slide or an approach to the slab. Its own record lists doubts.", "rev-vdW-DF2": -0.24, "r²SCAN+rVV10": -0.4, "optB88-vdW": -0.23, "RPBE": 0.25}, {"member": "H*, 10 in the cell, or 9.1 a nm²", "note": "The saddle's mode hardly changes the reacting H–H distance, so it's mainly another motion, such as a turn, a slide or an approach to the slab. Its own record lists doubts.", "rev-vdW-DF2": 0.05, "r²SCAN+rVV10": -0.03, "optB88-vdW": 0.05, "RPBE": 0.26}, {"member": "O*, 10 in the cell, or 9.1 a nm²", "note": "The saddle's mode hardly changes the reacting H–H distance, so it's mainly another motion, such as a turn, a slide or an approach to the slab. Its own record lists doubts. ", "rev-vdW-DF2": 0.03, "r²SCAN+rVV10": -0.16, "optB88-vdW": 0.05, "RPBE": 0.39}, {"member": "F*, 16 in the cell, or 14.6 a nm²", "note": "Its own record lists doubts. ", "rev-vdW-DF2": 0.11, "r²SCAN+rVV10": -0.21, "optB88-vdW": 0.24, "RPBE": 0.64}]}]}